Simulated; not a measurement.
{"formula": "La2Rh3ZnSb4", "space_group": "P-4m2", "property": "plasma frequency and Fermi velocity", "method": {"name": "r²SCAN", "program": "The DFT code and BoltzTraP2 26.3.1", "known_error": "In our tests on 28 metals, its plasma frequencies missed the measured ones by 13% in the median and were mostly too high, most of all in the magnets Fe and FeSn, at 1.7 and 2.6 times the measured."}, "notes": ["BoltzTraP2 interpolated the bands from 594 irreducible k-points. The sums over the Fermi surface are at 300 K, without spin–orbit coupling. The plasma frequency is Drude's, unscreened. All electrons are taken to have one mean free path λ, which isn't calculated. Correlations that make electrons heavier are left out."], "structure": {"cell": {"a": 4.578, "c": 10.569}, "sites": [["La", "2g", 0, 0.5, 0.251], ["Rh", "1a", 0, 0, 0], ["Rh", "2g", 0, 0.5, 0.619], ["Zn", "1b", 0.5, 0.5, 0], ["Sb", "1c", 0.5, 0.5, 0.5], ["Sb", "1d", 0, 0, 0.5], ["Sb", "2g", 0, 0.5, 0.8648]], "relaxed_in": "r²SCAN", "starting_structure": "a calculated one from the Alexandria database"}, "values": {"plasma_frequency_eV": 3.94, "rms_fermi_velocity_1e5_m_per_s": 5.52, "resistivity_times_mean_free_path_1e-16_ohm_m2": 18.8, "lowest_plasma_frequency_eV": 2.6, "highest_plasma_frequency_eV": 4.46, "resistivity_times_mean_free_path_along_best_axis_1e-16_ohm_m2": 15.2, "resistivity_times_mean_free_path_along_worst_axis_1e-16_ohm_m2": 35.5}, "ground_state": {"method": "r²SCAN", "program": "dft", "energy_above_hull_meV_per_atom": 69, "magnetic_order": "none"}, "notes_on_the_results": {"notes": ["The plasma frequency is 4.46 eV in the ab plane and 2.60 along c, with a root mean square of 3.94. On their own k-mesh, these sums have 0.43 states per eV and atom at the Fermi level.", "The resistivity times λ is 15.2 × 10⁻¹⁶ Ω m² in the ab plane and 35.5 along c, with a harmonic mean of 18.8."]}, "run_times": {"this_property": ["r²SCAN single point with band energies (10 atoms, 196 k-points, bands at 40 k-points): 26 s on 4 vCPUs (AMD EPYC).", "r²SCAN single point with band energies, 6 runs (10 atoms, 196 k-points): from 15 s (bands at 105 k-points) to 42 s (bands at 320 k-points) on 16 vCPUs (AMD EPYC), summing to 3.1 min.", "BoltzTraP2, band interpolation and Boltzmann transport, 4 runs (10 atoms, 5 bands): from 3 s (40 irreducible k-points) to 5 s (594 irreducible k-points) on 4 vCPUs (Intel Xeon), summing to 16 s.", "Together these used 52 vCPU-minutes."]}}